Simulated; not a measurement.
{"formula": "Sc11Co4Al9", "space_group": "Cmmm", "property": "altermagnetism and spin splitting", "method": {"name": "r²SCAN", "program": "dft", "known_error": "Its classing of a given order agreed with a second analysis for all 137 antiferromagnets in our tests, so it is as sure as the calculated order and structure."}, "notes": ["The remaining notes are on the crystal's structure and ground state.", "r²SCAN can give a metal moments that are too large, or that the real one lacks, and can choose the wrong order."], "caution": "The crystal's structure or ground state is in some doubt; see the notes after the results.", "structure": {"cell": {"a": 13.31, "b": 19.932, "c": 3.24}, "sites": [["Sc", "2a", 0, 0, 0], ["Sc", "4g", 0.3092, 0, 0], ["Sc", "4i", 0, 0.1611, 0], ["Sc", "4i", 0, 0.3742, 0], ["Sc", "8p", 0.242, 0.171, 0], ["Co", "8q", 0.1553, 0.3983, 0.5], ["Al", "2c", 0.5, 0, 0.5], ["Al", "8q", 0.1024, 0.267, 0.5], ["Al", "8q", 0.1497, 0.0697, 0.5]], "relaxed_in": "r²SCAN", "starting_structure": "a calculated one from the Alexandria database"}, "values": {"is_altermagnet": false, "largest_spin_moment_within_a_sphere_μB": 0.86, "best_other_order_less_best_altermagnet_meV_per_magnetic_atom": -6.6}, "ground_state": {"method": "r²SCAN", "program": "dft", "energy_above_hull_meV_per_atom": 0, "magnetic_order": "antiferromagnetic", "kind_of_order_is_decided_in_this_method": false}, "notes_on_the_results": {"notes": ["In the calculated order, spins are parallel out to 4.06 Å, and opposed in all of the Co–Co pairs at 4.14 Å and in none at 5.19 Å. The real crystal's pattern can be another.", "It isn't an altermagnet, since an inversion takes one spin's atoms to the other's, which makes the two spins' bands the same at every k-point. Of the orders that were searched, the best altermagnet lies 6.6 meV per Co higher. That compares the best order of each sort on the structure and k-points of the search's rougher runs, and so leaves out what each gains by relaxing.", "The remaining notes are on the crystal's structure and ground state.", "The magnetic order is undecided, since the lowest states are too close to rank with confidence."]}}